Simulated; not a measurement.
{"formula": "SrMgSn6", "space_group": "Amm2", "property": "optical response and colour of a metal", "method": {"name": "r²SCAN", "program": "dft", "known_error": "In our tests on 21 metals, its reflectance near 633 nm missed the measured one by 4 percentage points in the median, but by 19 to 28 in copper, TiN and AuAl₂, and in an earlier test by 38 in VN."}, "notes": ["The spectrum is that of independent particles, without local fields or spin–orbit coupling. The free electrons' damping isn't calculated, but taken as 0.1 eV. The transitions between bands are smeared by 0.1 eV, and their lifetimes, which would smooth peaks and dips, are left out.", "A reflectance is a flat surface's at normal incidence, and the colour is that of its mirror reflection in daylight. They and ε are means over polarisations. The film is free-standing and has that mean ε, and the sunlight is AM1.5G. The sphere is far smaller than the wavelength, and a value for a range is a mean over photon energy. The dip is the lowest clear local minimum from 390 to 750 nm, and its place is only rough.", "The lowest plasmon is taken as the first energy at which ε₁ rises through zero with an ε₂ under 2, or under 5 if that zero is sharp. The strongest peak of energy loss can lie far higher. Over 8 eV ε₁ often grazes zero, so the plasmon can be many eV wide, and another zero could have counted. Its energy hasn't been tested against measurement.", "The remaining notes are on the crystal's structure and ground state.", "r²SCAN puts grey tin, the reference for Sn, about 0.1 eV per atom too far below white tin, the metal (against the real difference in Mehl et al., arXiv:2010.07168). So a metal's formation energy can be about 0.1 eV too high for each Sn atom, as our fit to measured intermetallics also finds, with a wide scatter. That changes its energy above the hull only where elemental Sn is a competing phase."], "structure": {"cell": {"a": 4.529, "b": 8.619, "c": 11.874}, "sites": [["Sr", "2a", 0, 0, 0], ["Mg", "2b", 0.5, 0, 0.2638], ["Sn", "2a", 0, 0, 0.456], ["Sn", "2b", 0.5, 0, 0.7816], ["Sn", "4d", 0, 0.2399, 0.2622], ["Sn", "4e", 0.5, 0.218, 0.5853]], "relaxed_in": "r²SCAN", "starting_structure": "a calculated one from the Alexandria database"}, "values": {"unscreened_plasma_energy_of_free_electrons_eV": 3.94, "least_unscreened_plasma_energy_over_polarisations_eV": 3.61, "polarisation_of_plasmon_and_onset": "along b", "lowest_plasmon_eV": 12.62, "interband_onset_eV": null, "reflectance_percent": {"450 nm": 70, "550 nm": 66, "633 nm": 66, "650 nm": 67}, "permittivity_at_633_nm": {"ε1": -10, "ε2": 27}, "dip_in_reflectance": {"wavelength_nm": 600, "reflectance_percent": 65}, "interband_ε2": {"0.5 eV": 118, "0.75 eV": 80, "1 eV": 53, "1.25 eV": 41, "1.5 eV": 39, "2 eV": 26, "3 eV": 13, "5 eV": 4.2}, "plasmonic_quality_−ε1/ε2_at_633_nm": 0.39, "colour_CIELAB": {"L*": 85, "a*": 0, "b*": -3, "C*": 3}, "sunlight_absorbed_by_an_opaque_piece_percent": 30, "daylight_through_a_10_nm_film_percent": 15, "width_of_hyperbolic_range_eV": 0.0, "absorption_of_a_small_sphere_in_water_um2_per_um3": {"400 to 700 nm": 11, "700 to 1350 nm": 3.4}, "mean_interband_ε2_from_800_to_2500_nm": 62}, "ground_state": {"method": "r²SCAN", "program": "dft", "energy_above_hull_meV_per_atom": 139, "magnetic_order": "none"}, "notes_on_the_results": {"notes": ["The free electrons' plasma energy is 3.94 eV (3.9 along a, 4.3 along b and 3.6 along c). The plasmon is given for light polarised along b, where the crystal conducts best. With the transitions between bands, the lowest plasmon lies at 12.62 eV, where that polarisation's ε₁ rises through zero and ε₂, with the free electrons' part, is 0.21.", "For light polarised along b, the ε₂ of the transitions between bands is already over 1 at 0.3 eV, the lowest energy that is looked at, so no onset is given. A clear window, in which it stays under 1 just above the plasmon, is looked for only where the plasmon lies under 5 eV.", "At 633 nm, depending on the polarisation, it reflects 68% along a, 66% along b and 64% along c, a contrast of 3 points by the unrounded values.", "The absorption of a small sphere of it in water has no strong, clear peak between 0.5 and 5 eV, but rises to 98 μm² per μm³ by 5 eV. The sphere's plasmon needs ε₁ near −3.5 and a small ε₂."]}, "run_times": {"this_property": ["r²SCAN single point with independent-particle optics (8 atoms, 250 k-points, 123 bands, k·p interpolation between the k-points): 1.8 min on 4 vCPUs (AMD EPYC)."]}}